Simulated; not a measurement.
{"formula": "Na2AgNbSe4", "space_group": "I-42m", "property": "effective masses", "method": {"name": "r²SCAN without spin–orbit coupling or phonons, as the bare bands' conductivity masses, averaged over each edge's carriers at 300 K", "program": "The DFT code and BoltzTraP2 26.3.1", "known_error": "In our tests against HSE06 with spin–orbit coupling, r²SCAN's mean masses were 8% off for the electrons of 12 semiconductors and 13% off for the holes of nine, which were mostly too light."}, "notes": ["A carrier's mass is the harmonic mean over directions.", "The distance to the next band is the least at one k-point, among the states within 0.1 eV of the edge.", "Spin–orbit coupling splits a degenerate valence top, and can make the holes' density-of-states mass lighter.", "Coordinates of k are in the reciprocal axes of the conventional cell.", "The remaining notes are on the crystal's structure and ground state.", "r²SCAN puts Cu's and Ag's filled d levels too high, so such a compound's gap is typically 0.6 to 1.1 eV too narrow, and can close."], "structure": {"cell": {"a": 7.683, "c": 6.618}, "sites": [["Na", "4c", 0, 0.5, 0], ["Ag", "2a", 0, 0, 0], ["Nb", "2b", 0, 0, 0.5], ["Se", "8i", 0.1807, 0.1807, 0.2847]], "relaxed_in": "r²SCAN", "starting_structure": "a calculated one from the Alexandria database"}, "values": {"electron_mass_mₑ": 1.6, "electron_masses_by_direction_mₑ": {"in the ab plane": 1.9, "along c": 1.2}, "electron_density_of_states_mass_mₑ": 1.5, "effective_density_of_conduction_states_at_300_K_per_cm3": 4.8e+19, "conduction_bottom_at": "zone-boundary point k = (1, 0, 0)", "distance_to_the_next_conduction_band_eV": 0.15, "hole_mass_mₑ": 0.73, "hole_masses_by_direction_mₑ": {"in the ab plane": 0.54, "along c": 2.5}, "hole_density_of_states_mass_mₑ": 3.9, "effective_density_of_valence_states_at_300_K_per_cm3": 2e+20, "valence_top_at": "zone-boundary point k = (1, 0, 0)", "distance_to_the_next_valence_band_eV": 0.0}, "ground_state": {"method": "r²SCAN", "program": "dft", "energy_above_hull_meV_per_atom": 38, "magnetic_order": "none"}, "notes_on_the_results": {"notes": ["Two bands meet at the valence top, to within 5 meV."]}, "run_times": {"this_property": ["r²SCAN single point with band energies, 3 runs (8 atoms, 45 k-points): from 9 s (bands at 1 k-point) to 52 s (bands at 145 k-points) on 4 vCPUs (Intel Xeon), summing to 79 s.", "r²SCAN single point with band energies, 4 runs (8 atoms, 45 k-points): from 15 s (bands at 253 k-points) to 32 s (bands at 320 k-points) on 16 vCPUs, summing to 86 s.", "BoltzTraP2, band interpolation and Boltzmann transport (8 atoms, 4 bands, 659 irreducible k-points): 14 s on 4 vCPUs (Intel Xeon).", "Together these used 29 vCPU-minutes."]}}